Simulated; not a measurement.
{"formula": "LuNiC2", "space_group": "Amm2", "property": "sound speeds, the Debye temperature, and rough estimates of the thermal conductivity", "method": {"name": "Christoffel's equation for sound, starting from the crystal as relaxed in r²SCAN", "program": "dft", "run_in": "r²SCAN", "by_quantity": ["Debye temperature, longitudinal speed of sound, transverse speed of sound: r²SCAN, from the elastic constants"], "in_general": "The elastic constants, from strained cells in the ground state's own method, give the speeds and the Debye temperature. Cahill's model gives the conductivity of a glass, and Slack's formula a rough one for the crystal, with no scattering calculated and the anharmonicity guessed from Poisson's ratio. In our test on 51 measured crystals, with r²SCAN's elastic constants, Slack's was typically off by a factor of 2.6, either way. The ground state's own program gives the stresses. Our own scripts fit the elastic constants to them, and apply the published formulas."}, "structure": {"cell": {"a": 3.462, "b": 4.456, "c": 5.921}, "sites": [["Lu", "2a", 0, 0, 0], ["Ni", "2b", 0.5, 0, 0.3908], ["C", "4e", 0.5, 0.154, 0.7003]], "relaxed_in": "r²SCAN", "starting_structure": "a calculated one from the Materials Project"}, "values": {"longitudinal_sound_speed_of_a_polycrystal_in_km/s": 5.88, "shear_sound_speed_of_a_polycrystal_in_km/s": 3.42, "Debye_mean_of_the_sound_speeds_in_km/s": 3.75, "highest_sound_speed_in_any_direction_in_km/s": 6.92, "lowest_sound_speed_in_any_direction_in_km/s": 3.07, "acoustic_impedance_of_a_polycrystal_in_MRayl": 55.1, "Debye_temperature_from_the_elastic_constants_in_K": 496, "least_lattice_thermal_conductivity_at_300_K_by_Cahill's_model_in_W/(m_K)": 1.18, "lattice_thermal_conductivity_at_300_K_by_Slack's_formula_in_W/(m_K)": null}, "notes_on_the_results": {"notes": ["Sound, from the elastic constants by the DFT code's r²SCAN: in a polycrystal 5.88 km/s lengthwise and 3.42 in shear, from a bulk modulus of 178 GPa, a shear modulus of 109 GPa and a density of 9.37 g/cm³. Its acoustic impedance is 55.1 MRayl.", "The three waves' speeds in km/s are 5.01, 3.16 and 3.07 along a; 6.83, 3.94 and 3.07 along b; 6.29, 3.94 and 3.16 along c. Over all directions they range from 3.07 to 6.92.", "Debye temperature: 496 K, from a mean speed of 3.75 km/s, which is over the single crystal's directions and weights the slowest waves most.", "Cahill's model gives 1.18 W/(m K) at 300 K for the conductivity that its lattice would have as a glass, which is roughly the least that it could have.", "In r²SCAN it is a metal, whose electrons carry and scatter heat, so Slack's estimate is left out."]}, "run_times": {"this_calculation": ["r²SCAN relaxation in a fixed cell for the elastic constants, 6 runs (4 atoms, 8,400 k-points): from 3.2 min (5 steps) to 4.8 min (6 steps) on 16 vCPUs (AMD EPYC), summing to 25 min."]}}